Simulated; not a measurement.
{"formula": "V5CrMn4", "space_group": "P4/mmm", "property": "magnetic moments under pressure", "method": {"name": "r²SCAN, from cells of slightly less and more volume with the shape and atoms relaxed, at 0 K", "program": "dft", "known_error": "In our tests of r²SCAN on three strongly magnetic metals, the net moment's fall with pressure was within 12% of the measured one in two of them, but three times too small in YFe₂, and in 29 crystals whose d ln m/d ln V was 1 or more, another meta-GGA found no magnetic order in half, and typically differed by a factor of two in the rest."}, "notes": ["r²SCAN can give V, Cr or Mn moments that are too large, or that the real metal lacks, and may then make it far too soft. In one test, on ten metals in which a third or more of the atoms were of those elements and had at least 1 μB, three bulk moduli were 24 to 43% below the measured ones, and the rest within 18%.", "The remaining notes are on the crystal's structure and ground state.", "r²SCAN puts the magnetic metals Cr, Fe and Co too low in energy beside many of their compounds, so one that has been made can seem unstable, most of all where that element is among its competing phases.", "r²SCAN can give a metal moments that are too large, or that the real one lacks, and can choose the wrong order.", "r²SCAN's large moments on V made several metals' volumes over 5% too large in our tests."], "structure": {"cell": {"a": 2.962, "c": 14.757}, "sites": [["V", "1a", 0, 0, 0], ["V", "2g", 0, 0, 0.201], ["V", "2g", 0, 0, 0.4013], ["Cr", "1d", 0.5, 0.5, 0.5], ["Mn", "2h", 0.5, 0.5, 0.1002], ["Mn", "2h", 0.5, 0.5, 0.3001]], "relaxed_in": "r²SCAN", "starting_structure": "a calculated one from the Open Quantum Materials Database"}, "values": {"log_moment_slope_with_log_volume": 2.46, "hydrostatic_bulk_modulus_GPa": 97.5}, "ground_state": {"method": "r²SCAN", "program": "dft", "energy_above_hull_meV_per_atom": 4, "magnetic_order": "ferrimagnetic"}, "notes_on_the_results": {"notes": ["With 2% less and more volume (steps of 0.02 in ln V), and the shape and atoms relaxed, in the same magnetic order, the pressure changes by +2.05 and −1.85 GPa, which is a bulk modulus of 97.5 GPa. Each 1% of volume changes a by 0.36% and c by 0.29%.", "The integral of the spin density's size, which is 2.26 μB per atom, changes by −5.09% when squeezed and by +4.76% when stretched, so d ln m/d ln V is 2.46. The net moment changes by −0.071 and +0.077 μB per formula unit."]}, "run_times": {"this_property": ["r²SCAN relaxation in a fixed cell, 5 runs (10 atoms, 676 k-points, spin-polarised): from 17 s (1 step) to 35 s (3 steps) on 16 vCPUs (AMD EPYC), summing to 2.3 min."]}}